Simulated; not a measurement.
{"formula": "Ca2ZrSi4O12", "space_group": "P2_1/m", "property": "electronic permittivity and Born charges", "method": {"name": "HSE06 perturbation theory, with the ions held, on the structure from r²SCAN", "program": "dft", "known_error": "In our tests of HSE06 on 19 crystals without moments, the electronic permittivity was typically 2% from the measured one, and at worst 35% too low."}, "notes": ["The indices and the reflectance, at normal incidence, hold well below the gap and above the vibrations, and the polarisability is by Clausius and Mossotti's relation. A single permittivity is a mean over directions, and the single index and the reflectance follow from the mean electronic permittivity. The principal indices are listed lowest first, and the birefringence is their spread.", "Tensors have x along a and y in the plane of a and b, and a Born tensor is that of the atom at its site's listed position, with a row for each direction of the field. An element's sites are numbered in the structure's order.", "The structure's stability wasn't tested in HSE06.", "The remaining notes are on the crystal's structure and ground state.", "The gap in r²SCAN is typically 20 to 30% too narrow, by our tests."], "structure": {"cell": {"a": 5.329, "b": 13.697, "c": 7.416, "beta": 109.05}, "sites": [["Ca", "2a", 0, 0, 0], ["Ca", "2e", 0.1673, 0.25, 0.3132], ["Zr", "2c", 0, 0, 0.5], ["Si", "4f", 0.4315, 0.6401, 0.8846], ["Si", "4f", 0.4338, 0.6381, 0.3199], ["O", "2e", 0.6301, 0.25, 0.6309], ["O", "2e", 0.6943, 0.25, 0.1917], ["O", "4f", 0.209, 0.5667, 0.3437], ["O", "4f", 0.2147, 0.5636, 0.7586], ["O", "4f", 0.2655, 0.1193, 0.5448], ["O", "4f", 0.2744, 0.1327, 0.1201], ["O", "4f", 0.402, 0.6266, 0.0952]], "relaxed_in": "r²SCAN", "starting_structure": "a calculated one from the Materials Project"}, "values": {"electronic_permittivity": 2.7, "refractive_index": 1.64, "principal_refractive_indices": [1.638, 1.642, 1.646], "birefringence": 0.008, "reflectance_below_the_gap": 0.059, "electronic_polarisability_Å3_per_formula_unit": 22.1, "electronic_permittivity_tensor": [[2.7, 0, -0.01], [0, 2.68, 0], [-0.01, 0, 2.7]], "born_charges_e": [{"site": "Ca1", "mean": 2.41, "tensor": [[2.34, 0.23, 0.1], [0.02, 2.26, 0.18], [0.03, 0.22, 2.62]]}, {"site": "Ca2", "mean": 2.39, "tensor": [[2.24, 0, -0.17], [0, 2.69, 0], [-0.01, 0, 2.24]]}, {"site": "Zr", "mean": 5.17, "tensor": [[5.44, 0.28, -0.37], [-0.12, 4.74, -0.27], [-0.14, 0.01, 5.32]]}, {"site": "Si1", "mean": 3.27, "tensor": [[3.17, 0.15, -0.06], [0.11, 3.3, -0.02], [-0.05, 0.29, 3.34]]}, {"site": "Si2", "mean": 3.47, "tensor": [[3.39, 0.42, 0.19], [-0.06, 3.55, -0.05], [-0.09, -0.07, 3.47]]}, {"site": "O1", "mean": -1.88, "tensor": [[-1.23, 0, -0.09], [0, -3.11, 0], [0.02, 0, -1.31]]}, {"site": "O2", "mean": -1.87, "tensor": [[-1.57, 0, -0.18], [0, -2.81, 0], [-0.24, 0, -1.23]]}, {"site": "O3", "mean": -2.06, "tensor": [[-2.62, -0.97, 0.67], [-0.94, -1.74, 0.34], [0.65, 0.35, -1.82]]}, {"site": "O4", "mean": -2.06, "tensor": [[-1.65, -0.42, -0.47], [-0.49, -1.85, -0.86], [-0.48, -0.84, -2.68]]}, {"site": "O5", "mean": -2.02, "tensor": [[-2.29, -0.84, -0.53], [-0.8, -2.16, -0.07], [-0.56, -0.12, -1.62]]}, {"site": "O6", "mean": -1.77, "tensor": [[-2.2, -0.16, 0.05], [-0.11, -1.71, -0.3], [0.06, -0.26, -1.4]]}, {"site": "O7", "mean": -1.94, "tensor": [[-1.42, -0.15, 0.49], [-0.15, -1.28, 0.07], [0.64, -0.02, -3.12]]}]}, "measured": ["Measured on Ca2Zr(SiO3)4 (phase not stated): refractive index 1.658 (at 589 nm, greatest principal value).", "Measured on Ca2Zr(SiO3)4 (phase not stated): refractive index 1.653 (at 589 nm, least principal value)."], "ground_state": {"method": "r²SCAN", "program": "dft", "energy_above_hull_meV_per_atom": 12, "magnetic_order": "none"}, "run_times": {"this_property": ["HSE06 single point (38 atoms, 6 k-points): 23 s on 16 vCPUs (AMD EPYC).", "HSE06 DFPT permittivity and Born charges with their ground state (38 atoms, 6 k-points): 8.3 min on 16 vCPUs (AMD EPYC).", "Together these used 2.3 vCPU-hours."]}}